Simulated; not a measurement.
{"formula": "Ni15IrZn4", "space_group": "P4/mmm", "property": "magnetocrystalline anisotropy and orbital moments", "method": {"name": "r²SCAN with spin–orbit coupling, in the projected form, by second variation, summed by tetrahedra, without the spins' canting", "program": "dft", "known_error": "On 20 ferromagnetic metals in our tests, given their measured structures and orders, it had the measured easy direction for 16 and the anisotropy constant within a factor of two for 10, but another order can reverse its sign. r²SCAN has no unique form for spins that can tilt. On 60 random magnets with small cells, in the DFT code but with smearing, older PAW data and coarser k-meshes, the spin–orbit part in its multicollinear form, which we trust less, differed from the projected form's by a median of 21%, and had the other sign for 6."}, "notes": ["The anisotropy field is 2K/M, the magnetic hardness is √(K/μ₀M²), and the bound on the energy product is for a coercivity as large as that field.", "With so heavy an element, second variation can be a third off a self-consistent result.", "The anisotropy is for 0 K, and includes the dipolar energy. We haven't tested the orbital moments against measurements.", "An element's sites are numbered as they come in the structure.", "The remaining notes are on the crystal's structure and ground state.", "The magnetic orders were compared without spin–orbit coupling, which is strong on Ir, and can change which is lowest.", "r²SCAN can give a metal moments that are too large, or that the real one lacks, and can choose the wrong order."], "structure": {"cell": {"a": 3.558, "c": 17.579}, "sites": [["Ni", "1a", 0, 0, 0], ["Ni", "2e", 0, 0.5, 0.5], ["Ni", "2g", 0, 0, 0.2015], ["Ni", "2g", 0, 0, 0.4006], ["Ni", "4i", 0, 0.5, 0.1019], ["Ni", "4i", 0, 0.5, 0.3014], ["Ir", "1c", 0.5, 0.5, 0], ["Zn", "2h", 0.5, 0.5, 0.2033], ["Zn", "2h", 0.5, 0.5, 0.4008]], "relaxed_in": "r²SCAN", "starting_structure": "a calculated one from the Alexandria database"}, "values": {"anisotropy_constant_MJ_per_m3": 4.05, "anisotropy_energy_meV_per_magnetic_atom": 0.35, "easy_axis": "c", "direction_is_clear_of_the_k_point_error": true, "anisotropy_field_T": 23, "magnetic_hardness_parameter": 5.17, "bound_on_the_energy_product_kJ_per_m3": 38, "spin_magnetisation_T": 0.44, "orbital_moments_μB": {"spins along c": {"Ni1": 0.051, "Ni2": 0.03, "Ni3": 0.035, "Ni4": 0.042, "Ni5": 0.041, "Ni6": 0.029, "Ir": 0.094}, "spins along a": {"Ni1": 0.053, "Ni2": 0.035, "Ni3": 0.038, "Ni4": 0.031, "Ni5": 0.035, "Ni6": 0.03, "Ir": 0.127}}}, "ground_state": {"method": "r²SCAN", "program": "dft", "energy_above_hull_meV_per_atom": 15, "magnetic_order": "ferromagnetic"}, "notes_on_the_results": {"notes": ["Spin–orbit coupling is added to the collinear state by second variation. In r²SCAN the spin moments within atomic spheres are Ni1 0.73, Ni2 0.50, Ni3 0.56, Ni4 0.51, Ni5 0.68, Ni6 0.49, Ir 0.74, Zn1 −0.03 μB. The magnetic atoms are taken to be those of Ni1, Ni2, Ni3, Ni4, Ni5, Ni6 and Ir.", "The easy axis is c. Spins at right angles to it, along a, cost 0.351 meV per magnetic atom more, so K = 4.05 MJ/m³, to within about 0.17 from the k-points and how they are summed.", "In meV per magnetic atom, the energy along a less that along c is made of +0.323 from spin–orbit coupling in second variation with smearing, +0.029 from removing the smearing and −0.001 from the dipolar fields between the atoms (without a sample's shape). Half the change in each element's spin–orbit energy is Ni −0.042, Ir +0.358, Zn +0.000. That splits what two elements cause together equally between them, and would add up to the first part if second order were exact.", "Orbital moments are means over a site's atoms, projected on orthogonalised (Löwdin) atomic orbitals, in second variation, and positive where parallel to the atom's spin.", "The dipolar part is summed over the spin density of the run without spin–orbit coupling. It leaves out each atom's field on itself, taking an atom to be all the points that lie nearest to it.", "In its projected form, r²SCAN sees the spin density only along the direction that is being tested, so a tilt of the spins away from that direction has no exchange field. Symmetry lets the spins cant when they lie along some of these directions. The projected form leaves out the energy of that canting, which can exceed the whole anisotropy, and reverse its sign.", "The finest k-mesh has 2,904 points. The directions' energies are summed on it by tetrahedra, which have no smearing but converge more slowly with the k-mesh. The density, the spin and orbital moments and the elements' shares have a Gaussian smearing of 0.1 eV. The PAW data and the cutoff, of 627 eV, are the defaults of the DFT code."]}, "run_times": {"this_property": ["r²SCAN single point (20 atoms, 363 k-points, spin-polarised): 45 s on 8 vCPUs (Intel Xeon).", "NumPy and SciPy, dipolar sum over the spin density: 9 s on 8 vCPUs (Intel Xeon).", "r²SCAN single point with force-theorem magnetic anisotropy, continued from the converged state (20 atoms, 363 k-points, 2,904-point k-mesh for the non-self-consistent bands, spin-polarised): 13 min on 8 vCPUs (Intel Xeon).", "Together these used 1.9 vCPU-hours."]}}